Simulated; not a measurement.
{"formula": "Sc5AsSe4", "space_group": "Immm", "property": "optical response and colour of a metal", "method": {"name": "r²SCAN", "program": "dft", "known_error": "In our tests on 21 metals, its reflectance near 633 nm missed the measured one by 4 percentage points in the median, but by 19 to 28 in copper, TiN and AuAl₂, and in an earlier test by 38 in VN."}, "notes": ["The spectrum is that of independent particles, without local fields or spin–orbit coupling. The free electrons' damping isn't calculated, but taken as 0.1 eV. The transitions between bands are smeared by 0.1 eV, and their lifetimes, which would smooth peaks and dips, are left out.", "A reflectance is a flat surface's at normal incidence, and the colour is that of its mirror reflection in daylight. They and ε are means over polarisations. The film is free-standing and has that mean ε, and the sunlight is AM1.5G. The sphere is far smaller than the wavelength, and a value for a range is a mean over photon energy. The dip is the lowest clear local minimum from 390 to 750 nm, and its place is only rough.", "The lowest plasmon is taken as the first energy at which ε₁ rises through zero with an ε₂ under 2, or under 5 if that zero is sharp. The strongest peak of energy loss can lie far higher. Over 8 eV ε₁ often grazes zero, so the plasmon can be many eV wide, and another zero could have counted. Its energy hasn't been tested against measurement."], "structure": {"cell": {"a": 3.865, "b": 5.454, "c": 19.349}, "sites": [["Sc", "2a", 0, 0, 0], ["Sc", "4i", 0, 0, 0.2013], ["Sc", "4i", 0, 0, 0.4045], ["As", "2d", 0.5, 0, 0.5], ["Se", "4j", 0.5, 0, 0.1011], ["Se", "4j", 0.5, 0, 0.3011]], "relaxed_in": "r²SCAN", "starting_structure": "a calculated one from the Alexandria database"}, "values": {"unscreened_plasma_energy_of_free_electrons_eV": 5.21, "least_unscreened_plasma_energy_over_polarisations_eV": 5.06, "polarisation_of_plasmon_and_onset": "none, as they are those of the mean ε", "lowest_plasmon_eV": 18.39, "interband_onset_eV": null, "reflectance_percent": {"450 nm": 21, "550 nm": 11, "633 nm": 28, "650 nm": 33}, "permittivity_at_633_nm": {"ε1": -0.54, "ε2": 2.6}, "dip_in_reflectance": {"wavelength_nm": 550, "reflectance_percent": 11}, "interband_ε2": {"0.5 eV": 5.5, "0.75 eV": 2.5, "1 eV": 2.1, "1.25 eV": 2.0, "1.5 eV": 2.2, "2 eV": 2.1, "3 eV": 4.6, "5 eV": 8.8}, "plasmonic_quality_−ε1/ε2_at_633_nm": 0.21, "colour_CIELAB": {"L*": 46, "a*": 23, "b*": -11, "C*": 25}, "sunlight_absorbed_by_an_opaque_piece_percent": 47, "daylight_through_a_10_nm_film_percent": 78, "width_of_hyperbolic_range_eV": 0.0, "absorption_of_a_small_sphere_in_water_um2_per_um3": {"400 to 700 nm": 20, "700 to 1350 nm": 22}, "mean_interband_ε2_from_800_to_2500_nm": 2.5}, "ground_state": {"method": "r²SCAN", "program": "dft", "energy_above_hull_meV_per_atom": 20, "magnetic_order": "none"}, "notes_on_the_results": {"notes": ["The free electrons' plasma energy is 5.21 eV (5.1 along a, 5.5 along b and 5.1 along c). The mean ε₁ first rises through zero at 2.02 eV, but with an ε₂ of 2.4 that is too damped to count as a plasmon. With such a loss a zero counts only if its width is under a fifth of its energy, and this one's width is 0.58 eV. The lowest zero that is sharp, or has little loss, is the plasmon at 18.39 eV.", "Up to 8 eV, the mean ε₂ of the transitions between bands has a local peak of 8.9 at 5.1 eV. It is already over 1 at 0.3 eV, the lowest energy that is looked at, so no onset is given. A clear window, in which it stays under 1 just above the plasmon, is looked for only where the plasmon lies under 5 eV.", "At 633 nm, depending on the polarisation, it reflects 26% along a, 30% along b and 27% along c, a contrast of 4 points.", "Between 0.5 and 5 eV, a small sphere of it in water absorbs with its most prominent peak at 1.67 eV, where its cross-section for each volume is 59 μm² per μm³ and ε is −3.3 + 3.0i for the polarisation that absorbs most. The sphere's plasmon needs ε₁ near −3.5 and a small ε₂.", "From 6.36 eV to 6.55 eV, ε₁ is negative for one polarisation and positive for another, and that is the widest of several such stretches. But to count as hyperbolic it has to be larger in size than ε₂ in both, and no such range is 0.05 eV wide. Within that stretch it comes nearest at 6.44 eV, where ε is −0.28 + 7.0i along a, 0.56 + 6.6i along b and 0.67 + 6.9i along c."]}, "run_times": {"this_property": ["r²SCAN single point with independent-particle optics (10 atoms, 336 k-points, 84 empty bands): 24 min on 16 vCPUs (AMD EPYC)."]}}